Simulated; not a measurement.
{"formula": "NbAl2", "space_group": "Cmmm", "property": "plasma frequency and Fermi velocity", "method": {"name": "r²SCAN", "program": "The DFT code and BoltzTraP2 26.3.1", "known_error": "In our tests on 28 metals, its plasma frequencies missed the measured ones by 13% in the median and were mostly too high, most of all in the magnets Fe and FeSn, at 1.7 and 2.6 times the measured."}, "notes": ["BoltzTraP2 interpolated the bands from 2346 irreducible k-points. The sums over the Fermi surface are at 300 K, without spin–orbit coupling. The plasma frequency is Drude's, unscreened. All electrons are taken to have one mean free path λ, which isn't calculated. Correlations that make electrons heavier are left out."], "values": {"plasma_frequency_eV": 4.15, "rms_fermi_velocity_1e5_m_per_s": 5.06, "resistivity_times_mean_free_path_1e-16_ohm_m2": 15.3, "lowest_plasma_frequency_eV": 4.05, "highest_plasma_frequency_eV": 4.3, "resistivity_times_mean_free_path_along_best_axis_1e-16_ohm_m2": 13.8, "resistivity_times_mean_free_path_along_worst_axis_1e-16_ohm_m2": 16.6}, "structure": {"cell": {"a": 3.937, "b": 12.503, "c": 3.926}, "sites": [["Nb", "4i", 0, 0.3511, 0], ["Al", "2a", 0, 0, 0], ["Al", "2c", 0.5, 0, 0.5], ["Al", "4j", 0, 0.1769, 0.5]], "relaxed_in": "r²SCAN", "starting_structure": "a calculated one from the Alexandria database"}, "ground_state": {"method": "r²SCAN", "program": "dft", "energy_above_hull_meV_per_atom": 55, "magnetic_order": "none"}, "notes_on_the_results": {"notes": ["The plasma frequency is 4.30 eV along c, 4.10 along b and 4.05 along a, with a root mean square of 4.15. On their own k-mesh, these sums have 0.42 states per eV and atom at the Fermi level.", "The resistivity times λ is 13.8 × 10⁻¹⁶ Ω m² along c, 15.8 along b and 16.6 along a, with a harmonic mean of 15.3.", "The remaining notes are on the crystal's structure and ground state.", "Another structure of this formula, one from Alexandria in space group I4_1/amd, lies 6 meV per atom below the crystal."]}, "run_times": {"this_property": ["r²SCAN single point with band energies, 4 runs (6 atoms, 480 k-points): from 9 s (bands at 149 k-points) to 13 s (bands at 320 k-points) on 4 vCPUs (AMD EPYC), summing to 43 s.", "r²SCAN single point with band energies, 3 runs (6 atoms, 480 k-points): from 5 s (bands at 342 k-points) to 11 s (bands at 2,346 k-points) on 16 vCPUs (AMD EPYC), summing to 23 s.", "BoltzTraP2, band interpolation and Boltzmann transport, 4 runs (6 atoms, 4 bands): from 6 s (342 irreducible k-points) to 32 s (2,346 irreducible k-points) on 4 vCPUs (Intel Xeon), summing to 60 s.", "Together these used 13 vCPU-minutes."]}}